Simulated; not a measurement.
{"formula": "MgCd7O8", "space_group": "P3m1", "property": "band gap", "method": {"name": "HSE06, without phonons or spin–orbit coupling, but for the values that name the coupling", "program": "dft", "known_error": "In our tests on 31 oxides and halides of Zn, Cd, Ga, In, Ge, Sn or Sb, HSE06's gap was nearly always narrower than the measured one, by 0.55 eV on average."}, "notes": ["Whether the gap is direct is left open, since the calculated cell is nearly 4 copies of a smaller one, whose bands it folds together."], "values": {"band_gap_eV": 1.46, "gap_type": null, "least_direct_gap_eV": null, "band_gap_with_spin_orbit_eV": 1.44}, "structure": {"cell": {"a": 7.184, "c": 5.597}, "sites": [["Mg", "1a", 0, 0, 0], ["Cd", "1b", "1/3", "2/3", 0.4919], ["Cd", "3d", 0.5026, 0.4974, 0.9916], ["Cd", "3d", 0.8376, 0.1624, 0.498], ["O", "1a", 0, 0, 0.3512], ["O", "1b", "1/3", "2/3", 0.8873], ["O", "3d", 0.5019, 0.4981, 0.3877], ["O", "3d", 0.8464, 0.1536, 0.8947]], "relaxed_in": "r²SCAN", "starting_structure": "a calculated one, made by putting other elements into a structure from the Materials Project or the Crystallography Open Database and relaxing it with the learned potential PET-OMat"}, "ground_state": {"method": "r²SCAN", "program": "dft", "energy_above_hull_meV_per_atom": 89, "band_gap_eV": 0.51, "magnetic_order": "none"}, "notes_on_the_results": {"notes": ["The gap with spin–orbit coupling is HSE06's, less the 0.02 eV that the coupling takes from the gap in r²SCAN on this structure."]}, "run_times": {"this_property": ["HSE06 single point with band energies (16 atoms, 80 k-points, bands at 2 k-points): 50 s on 16 vCPUs (AMD EPYC).", "r²SCAN+SOC single point with band energies (16 atoms, 80 k-points, with a search for the band edges over many further k-points): 44 s on 16 vCPUs (AMD EPYC).", "Together these used 25 vCPU-minutes.", "Of these, the runs added for a study of the band edges with spin–orbit coupling (methods run: r²SCAN+SOC) used 12 vCPU-minutes.", "A calculation may also rest on runs that weren't added for it."]}}